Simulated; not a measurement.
{"formula": "Sr3CaIr2O9", "space_group": "P2_1/c", "property": "magnetic ground state among collinear orders", "method": {"name": "r²SCAN", "program": "dft", "known_error": "On oxides and halides that come out as metals without a U in our tests, it told rightly whether a magnet has a net moment or is an antiferromagnet in 25 of 44, and gave moments to 32 of 38 that have no magnetic order. Its competing phases and elements may have used one too. Put on one zero, their energies agreed within 0.13 meV per atom in nine of ten, but about one magnetic run in fifty ended in another state."}, "notes": ["The moments are spins alone, and a site's is that within a sphere whose radius is about 0.4 of its atom's shortest bond. That holds only a third to three quarters of a 4d or 5d ion's spin.", "A label such as Ir1 counts that element's sites, in the structure's order.", "The values with spin–orbit coupling rest on a further run, with no atom moved and the spins started along c. All the others leave it out.", "Without a U, r²SCAN can turn an insulating oxide or halide with moments into a metal.", "The magnetic orders were compared without spin–orbit coupling, which is strong on Ir, and can change which is lowest.", "r²SCAN can give a metal moments that are too large, or that the real one lacks, and can choose the wrong order."], "caution": "Some of these results are doubtful; see the notes after them.", "structure": {"cell": {"a": 13.998, "b": 5.72, "c": 9.877, "beta": 89.95}, "sites": [["Sr", "4e", 0.0789, 0.034, 0.6686], ["Sr", "4e", 0.2521, 0.5342, 0.496], ["Sr", "4e", 0.4168, 0.0318, 0.3339], ["Ca", "2a", 0, 0, 0], ["Ca", "2b", 0.5, 0, 0], ["Ir", "4e", 0.1717, 0.5013, 0.8315], ["Ir", "4e", 0.3276, 0.0024, 0.665], ["O", "4e", 0.0712, 0.1971, 0.3986], ["O", "4e", 0.0947, 0.7308, 0.3744], ["O", "4e", 0.1147, 0.0125, 0.1559], ["O", "4e", 0.2255, 0.512, 0.0221], ["O", "4e", 0.2497, 0.2158, 0.7852], ["O", "4e", 0.2749, 0.7148, 0.7605], ["O", "4e", 0.3832, 0.2321, 0.0774], ["O", "4e", 0.4056, 0.6983, 0.0548], ["O", "4e", 0.4272, 0.0117, 0.799]], "relaxed_in": "r²SCAN", "starting_structure": "a measured one from the Crystallography Open Database"}, "values": {"magnetic_order": "ferromagnetic", "kind_of_order_is_decided_in_this_method": false, "net_moment_μB_per_formula_unit": 4.0, "magnetisation_T": 0.24, "site_moments_μB": {"Ir1": 0.82, "Ir2": 0.82, "O1": 0.13, "O2": 0.13, "O3": 0.13, "O4": 0.22, "O5": 0.22, "O6": 0.21, "O7": 0.13, "O8": 0.13, "O9": 0.13}, "spin_polarisation_at_fermi_level_percent": -100, "whole_band_gap_of_the_insulating_spin_eV": 2.73, "with_spin_orbit": {"sizes_of_spin_moments_μB": {"Ir": 0.74, "O": 0.14}, "net_spin_moment_μB_per_formula_unit": 3.61}, "without_it_on_the_same_k_points": {"sizes_of_spin_moments_μB": {"Ir": 0.82, "O": 0.16}, "net_spin_moment_μB_per_formula_unit": 4.0}, "list_of_orders": [{"order": "parallel spins", "energy_meV_per_magnetic_atom": 0}, {"order": "spins opposed in none of the Ir1–Ir2 pairs at 3.95 Å, none of the Ir1–Ir1 pairs at 5.82 Å and all of the Ir2–Ir2 pairs at 5.82 Å", "energy_meV_per_magnetic_atom": 2.8}, {"order": "spins opposed in none of the Ir1–Ir2 pairs at 3.95 Å, all of the Ir1–Ir1 pairs at 5.82 Å and none of the Ir2–Ir2 pairs at 5.82 Å", "energy_meV_per_magnetic_atom": 2.8}, {"order": "spins opposed in all of the Ir1–Ir2 pairs at 3.95 Å, none of the Ir1–Ir1 pairs at 5.82 Å and none of the Ir2–Ir2 pairs at 5.82 Å (0.6 μB on Ir)", "energy_meV_per_magnetic_atom": 143}]}, "ground_state": {"method": "r²SCAN", "program": "dft", "energy_above_hull_meV_per_atom": 6}, "notes_on_the_results": {"notes": ["By their coarse meshes of k-points, the list's energies can be several meV off.", "The polarisation is averaged over about 0.1 eV, and is negative since it favours the minority spin.", "The magnetic order is undecided, since the lowest states are too close to rank with confidence. One of them has opposed spins and no net moment, and the values are for another. The pairs that O bridges at over 140° are Ir–O–Ir at 3.95 Å (156°).", "This is the lowest state found from 27 collinear starts. The list's distances and energies, per Ir, are from rougher runs with fewer k-points, on the structure relaxed from parallel spins. With the full k-points, and relaxed only where that promised a gain, the best other state of short period (spins opposed in none of the Ir1–Ir2 pairs at 3.95 Å, all of Ir1–Ir1 at 5.82 Å and all of Ir2–Ir2 at 5.82 Å) lies 1.7 meV per Ir higher. An order that turns over less often, as with two layers up and two down, lies closer to parallel spins, at +0.7 meV per Ir with the full k-points, but isn't counted as the best other state. The list leaves out further states, from +7.8 up.", "It is a half-metal, with its gap in the majority spin.", "By the formula's charges, its Ir has four 5d electrons, and in an octahedron spin–orbit coupling usually leaves such an ion with no moment (J = 0). So the real crystal may well have no moments on Ir, and no order of them. In our tests K₂OsBr₆ and Ba₂YIrO₆ kept their moments even with the coupling, though both are really non-magnetic (Warzanowski et al., doi:10.1103/PhysRevB.108.125120, 2023; and Hammerath et al., arXiv:1707.06027, 2017)."]}}